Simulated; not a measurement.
{"property": "hyperfine couplings of a paramagnetic defect, as ESR and ENDOR would see them", "host": "zinc-blende InP", "formula": "InP", "defect": "Fe on a site of In", "symbol": "Fe_In", "charge": -1, "spin_S": "2", "method": "Every coupling is calculated by DFT, and not measured, in the plane-wave PAW program VASP 6.6.1 (a patched build), with the tensors as in Szász, Hornos, Marsman and Gali (Phys. Rev. B 88, 075202). Each is under its method's name: the screened hybrid HSE06; DD-PBE0, an unscreened hybrid with a share of 1/ε∞ = 0.103 of exact exchange (with ε∞ from r²SCAN in our DFT code); the meta-GGA r²SCAN; or the GGA PBEsol. With less exact exchange a trapped carrier tends to spread further. The cell has 216 sites, on r²SCAN's lattice from our DFT code, with one mean-value k-point, a cutoff of 400 eV and the PAW files Fe_pv, In and P_GW. The starting structure and the spin came from an earlier search over sites, shapes and spins, in r²SCAN and HSE06 in our DFT code. HSE06 relaxed it at that spin, aiming at forces under 0.05 eV/Å. Each method was then made self-consistent at that one structure and spin, from HSE06's orbitals. To show the one k-point's error, which is probably smaller in the hybrids, PBEsol was also run on a 2×2×2 Monkhorst–Pack mesh. The contact term includes VASP's perturbative term for the core's polarisation at Fe, which VASP finds with a GGA's potential in every method. It leaves out the frozen core's polarisation at In and P. No quadrupole coupling is given for In, as the field gradient there depends too much on the PAW file or on spin–orbit coupling. No zero-field splitting is given, since this method can't give one for spins on heavier atoms or on separate anions. The calculation is scalar-relativistic, with no spin–orbit coupling, and so has no g shift and no orbital term. It has no vibrations either. Nuclear spins, moments and abundances are from EasySpin's table, after Stone (IAEA INDC(NDS)-0658 and 0650).", "lab_check": "For transition-metal guests' own nuclei, the method missed its check against 28 measured couplings: HSE06's median error in a coupling's size was 39%, with 8 within 30%. DD-PBE0's was 39%, r²SCAN's 51% and PBEsol's 48%. Even the 16 d³ and d⁵ ions of V to Fe, which have little orbital moment, were all too small in size in HSE06, by 30 to 57%. The 5 d⁷ and d⁸ ions of Co, Ni and Cu, whose orbital term is left out, were all too large, by 15 to 216%. For nuclei other than transition-metal guests' own, the method passed its check against 73 measured couplings of 45 centres: HSE06's median error in a coupling's size was 7%, with 65 within 30%. DD-PBE0's was 7%, r²SCAN's 10% and PBEsol's 19%. HSE06's median error in 16 measured quadrupole couplings' sizes was 8%, and 58 of 71 centres had the point group of their source's model. Signs weren't checked, and many of the measured values were read from abstracts or from others' tables. Another 8 measured centres have no finished calculation.", "known_error": "In tests in HSE06 on a few centres, the largest coupling of the atom with the most spin changed by up to 7% in a cell twice as large (5 centres, in SiC, AlN, Si₃N₄ and HfO₂), by up to 3% with a higher cutoff and finer grids (9 centres), and by under 1% when relaxed further (10). In the first two of those tests, weaker couplings changed by up to 11% and 6%. All of those were at the Γ point. For five more centres in smaller cells of InGaZnO₄, In₂O₃ and ZnO, three of them at a mean-value point, the higher cutoff and finer grids changed none by over 4%. In narrower gaps the spin reaches further, and the errors are larger: for Se⁺ in Si, in PBEsol, 512 sites on a mesh changed the nearest Si's coupling by about 20%, and a weaker one by over a factor of two. Each PAW file was tested on a few small radicals or free ions, against all-electron X2C in PySCF in the same functional, with the coupling's operator by our own code. Each isotope below has VASP's error in a for the worst test with s-like spin, and for the worst with pure p or d spin, whose a comes from polarisation alone, where there was such a test. Those errors are percentages of the all-electron HSE06 value, and a positive one lies on the side away from zero. With p or d spin, much of r²SCAN's and PBEsol's difference from HSE06 in a is this error in the core's treatment, so b and the atoms' spins compare the functionals more fairly. The field gradients weren't tested in that way. Quadrupole couplings of B, Zn, Ga, Ge and In may be somewhat off. Searching 47 defects again, with three times the random moves, found a state that was over 0.1 eV lower at 5 of their 154 stable charges (3%), all in oxides.", "definitions": "Couplings are for H = S·A·I, with the state's whole spin S, and include the sign of the isotope's magnetic moment. The isotropic part a is the contact term. The axial part b is half of the dipolar principal value of largest size, so an axial tensor has a + 2b along its axis and a − b across it. At g = 2, 28.0 MHz splits a line by 1 mT. Vzz is the electric field gradient's principal value of largest size, and η is |Vxx − Vyy|/|Vzz|. In the methods other than HSE06, b and Vzz are from the principal values whose axes lie nearest to HSE06's. An atom's spin is the net spin, in electrons, of all the space that is nearer to it than to any other atom, so a vacancy's is shared among its neighbours. The parts by angular momentum are those within its PAW sphere, which misses much of a diffuse orbital and can take in some of a neighbour's. Places are in Å from the defect's middle. They and the axes are in the Cartesian frame of the primitive cell below. A small v is a vacancy.", "notes": ["In PBEsol and PBEsol on the mesh the spin has clearly less symmetry than the point group given, so the values there are means over unlike nuclei or directions.", "In PBEsol and PBEsol on the mesh the spin on its main atom has another shape than in HSE06, so the electronic state there is probably another one.", "Spin lies in the d shell of Fe. Except in high-spin d⁵ and octahedral d³, the missing orbital term can change its couplings by up to a factor of three, or even their sign."], "structure_in_HSE06": {"in_words": "One Fe lies on a 4-fold site of In, with 4 P at 2.43 Å.", "atoms_as_element_x_y_z_spin": ["Fe 0.00 0.00 0.00 3.67", "P -1.41 -1.40 1.39 0.03", "P 1.40 -1.40 -1.40 0.03", "P 1.41 1.41 1.39 0.03", "P -1.41 1.40 -1.40 0.03"]}, "spin_on_all_atoms_by_element": {"HSE06": {"Fe": 3.67, "In": 0.13, "P": 0.2}, "DD-PBE0": {"Fe": 3.5, "In": 0.17, "P": 0.33}, "r²SCAN": {"Fe": 3.51, "In": 0.16, "P": 0.33}, "PBEsol": {"Fe": 3.3, "In": 0.21, "P": 0.48}, "PBEsol on the mesh": {"Fe": 3.3, "In": 0.21, "P": 0.48}}, "isotopes": {"⁵⁷Fe": {"I": "1/2", "γ/2π_MHz/T": 1.379, "natural_abundance_percent": 2.119, "tests_on_radicals": {"with pure d spin": {"all_electron_a_in_HSE06_MHz": -40.0, "VASP's_error_percent": {"HSE06": -3, "r²SCAN": 23, "PBEsol": 2}}}}, "¹¹⁵In": {"I": "9/2", "γ/2π_MHz/T": 9.386, "Q_barn": 0.77, "natural_abundance_percent": 95.71, "tests_on_radicals": {"with s-like spin": {"all_electron_a_in_HSE06_MHz": 3007, "VASP's_error_percent": {"HSE06": -1, "r²SCAN": 1, "PBEsol": 4}}, "with pure p spin": {"all_electron_a_in_HSE06_MHz": -489, "VASP's_error_percent": {"HSE06": 8, "r²SCAN": 53, "PBEsol": 2}}, "VASP's_error_in_b_in_HSE06_percent": 2}}, "³¹P": {"I": "1/2", "γ/2π_MHz/T": 17.251, "natural_abundance_percent": 100.0, "tests_on_radicals": {"with s-like spin": {"all_electron_a_in_HSE06_MHz": 1159, "VASP's_error_percent": {"HSE06": 2, "r²SCAN": -4, "PBEsol": 3}}, "with pure p spin": {"all_electron_a_in_HSE06_MHz": 131, "VASP's_error_percent": {"HSE06": 14, "r²SCAN": -21, "PBEsol": 31}}, "VASP's_error_in_b_in_HSE06_percent": -1}}}, "about_the_shells": "No symmetry was imposed on the runs. The approximate point group has those of the crystal's operations that keep the nearby atoms within 0.07 Å (0.2 Å in a flexible network, if its bonds match), and the main spins and their couplings within 15%, in HSE06 or on a mesh if one was run. Spins and tensors are averaged over it, since the supercell and its k-point often have less symmetry than the defect. Where they split like nuclei by more than that, the group found is too low. A shell is the nuclei of one element that lie about as far from the defect's middle and whose principal values match within about 5% of the largest, by symmetry or by chance. Its values are their mean, and its place, neighbours and axis are those of one of them. Only the defect's own atoms, those with the most spin and the most strongly coupled are given, and none that lies nearly as close to the defect's image in the next cell. The values are for one frozen structure, whose spin can be gathered on fewer atoms than ESR finds. A real centre that hops or tunnels between like distortions shows their average, and one on another of the host's sites may differ.", "approximate_point_group": "D2d", "shells": [{"nucleus": "⁵⁷Fe", "count": 1, "role": "the defect's own and the one with the most spin in HSE06", "place_Å": "0.00 0.00 0.00", "neighbours": "4 P at 2.43 Å", "spin_on_each_atom": {"HSE06": 3.669, "DD-PBE0": 3.502, "r²SCAN": 3.509, "PBEsol": 3.303, "PBEsol on the mesh": 3.303}, "spin_in_its_sphere_in_HSE06": {"s": 0.028, "p": 0.053, "d": 3.414}, "isotropic_a_MHz": {"HSE06": -10.4, "DD-PBE0": -8.98, "r²SCAN": -5.55, "PBEsol": -7.38, "PBEsol on the mesh": -7.38}, "core's_part_of_a_in_HSE06_MHz": -29.4, "axial_b_MHz": {"HSE06": 5.42, "DD-PBE0": 5.01, "r²SCAN": 4.57, "PBEsol": -2.02, "PBEsol on the mesh": -2.01}, "principal_values_in_HSE06_MHz": [-15.8, -15.8, 0.48], "axis_of_b_in_HSE06": "1.00 0.00 0.00"}, {"nucleus": "¹¹⁵In", "count": 4, "place_Å": "0.02 -2.91 -2.91", "from_the_nearest_atom_with_the_most_spin_Å": 4.12, "neighbours": "4 P at 2.54 to 2.57 Å", "spin_on_each_atom": {"HSE06": 0.013, "DD-PBE0": 0.016, "r²SCAN": 0.016, "PBEsol": 0.011, "PBEsol on the mesh": 0.011}, "spin_in_its_sphere_in_HSE06": {"s": 0.004, "p": 0.008, "d": 0.002}, "isotropic_a_MHz": {"HSE06": 24.4, "DD-PBE0": 29.2, "r²SCAN": 29.6, "PBEsol": 10.2, "PBEsol on the mesh": 10.4}, "axial_b_MHz": {"HSE06": 1.28, "DD-PBE0": 1.58, "r²SCAN": 1.65, "PBEsol": 0.98, "PBEsol on the mesh": 0.98}, "principal_values_in_HSE06_MHz": [26.9, 23.2, 23.0], "axis_of_b_in_HSE06": "0.66 0.53 0.53"}, {"nucleus": "³¹P", "count": 4, "place_Å": "-1.41 -1.40 1.39", "from_the_nearest_atom_with_the_most_spin_Å": 2.43, "neighbours": "1 Fe at 2.43 Å and 3 In at 2.54 to 2.55 Å", "spin_on_each_atom": {"HSE06": 0.026, "DD-PBE0": 0.048, "r²SCAN": 0.049, "PBEsol": 0.07, "PBEsol on the mesh": 0.07}, "spin_in_its_sphere_in_HSE06": {"s": 0.004, "p": -0.002, "d": 0.003}, "isotropic_a_MHz": {"HSE06": 23.4, "DD-PBE0": 28.1, "r²SCAN": 31.3, "PBEsol": 30.2, "PBEsol on the mesh": 30.3}, "axial_b_MHz": {"HSE06": 1.09, "DD-PBE0": 2.14, "r²SCAN": 2.24, "PBEsol": 3.0, "PBEsol on the mesh": 3.0}, "principal_values_in_HSE06_MHz": [25.6, 22.6, 22.0], "axis_of_b_in_HSE06": "-0.47 -0.62 0.62"}, {"nucleus": "¹¹⁵In", "count": 8, "place_Å": "2.92 -2.92 -0.03", "from_the_nearest_atom_with_the_most_spin_Å": 4.13, "neighbours": "4 P at 2.54 to 2.57 Å", "spin_on_each_atom": {"HSE06": 0.007, "DD-PBE0": 0.009, "r²SCAN": 0.008, "PBEsol": 0.015, "PBEsol on the mesh": 0.015}, "spin_in_its_sphere_in_HSE06": {"s": 0.002, "p": 0.004, "d": 0.002}, "isotropic_a_MHz": {"HSE06": 11.1, "DD-PBE0": 11.6, "r²SCAN": 7.31, "PBEsol": 21.8, "PBEsol on the mesh": 21.8}, "axial_b_MHz": {"HSE06": 0.61, "DD-PBE0": 0.77, "r²SCAN": 0.74, "PBEsol": 1.41, "PBEsol on the mesh": 1.41}, "principal_values_in_HSE06_MHz": [12.3, 10.6, 10.4], "axis_of_b_in_HSE06": "0.45 -0.56 0.70"}, {"nucleus": "³¹P", "count": 4, "place_Å": "-1.47 4.42 -4.42", "from_the_nearest_atom_with_the_most_spin_Å": 6.42, "neighbours": "4 In at 2.56 to 2.57 Å", "spin_on_each_atom": {"HSE06": 0.007, "DD-PBE0": 0.01, "r²SCAN": 0.011, "PBEsol": 0.01, "PBEsol on the mesh": 0.01}, "spin_in_its_sphere_in_HSE06": {"s": 0.001, "p": 0.004}, "isotropic_a_MHz": {"HSE06": 4.38, "DD-PBE0": 5.51, "r²SCAN": 6.32, "PBEsol": 5.9, "PBEsol on the mesh": 5.92}, "axial_b_MHz": {"HSE06": 0.66, "DD-PBE0": 0.89, "r²SCAN": 0.94, "PBEsol": 0.88, "PBEsol on the mesh": 0.88}, "principal_values_in_HSE06_MHz": [5.7, 3.76, 3.69], "axis_of_b_in_HSE06": "0.41 -0.64 0.64"}, {"nucleus": "³¹P", "count": 8, "place_Å": "4.42 -1.47 -4.42", "from_the_nearest_atom_with_the_most_spin_Å": 6.42, "neighbours": "4 In at 2.56 to 2.57 Å", "spin_on_each_atom": {"HSE06": 0.005, "DD-PBE0": 0.007, "r²SCAN": 0.007, "PBEsol": 0.011, "PBEsol on the mesh": 0.011}, "spin_in_its_sphere_in_HSE06": {"s": 0.001, "p": 0.003}, "isotropic_a_MHz": {"HSE06": 3.71, "DD-PBE0": 4.62, "r²SCAN": 4.83, "PBEsol": 6.43, "PBEsol on the mesh": 6.43}, "axial_b_MHz": {"HSE06": 0.49, "DD-PBE0": 0.66, "r²SCAN": 0.66, "PBEsol": 1.0, "PBEsol on the mesh": 1.01}, "principal_values_in_HSE06_MHz": [4.7, 3.25, 3.19], "axis_of_b_in_HSE06": "-0.64 0.42 0.65"}, {"nucleus": "¹¹⁵In", "count": 4, "place_Å": "-0.01 -5.90 5.89", "from_the_nearest_atom_with_the_most_spin_Å": 8.34, "neighbours": "4 P at 2.56 Å", "spin_on_each_atom": {"HSE06": 0.001, "DD-PBE0": 0.002, "r²SCAN": 0.002, "PBEsol": 0.002, "PBEsol on the mesh": 0.002}, "spin_in_its_sphere_in_HSE06": {"p": 0.001}, "isotropic_a_MHz": {"HSE06": 2.27, "DD-PBE0": 3.08, "r²SCAN": 3.18, "PBEsol": 3.23, "PBEsol on the mesh": 3.25}, "axial_b_MHz": {"HSE06": 0.14, "DD-PBE0": 0.19, "r²SCAN": 0.2, "PBEsol": 0.18, "PBEsol on the mesh": 0.18}, "principal_values_in_HSE06_MHz": [2.54, 2.14, 2.12], "axis_of_b_in_HSE06": "0.73 -0.49 0.49"}, {"nucleus": "¹¹⁵In", "count": 8, "place_Å": "5.90 -5.90 0.00", "from_the_nearest_atom_with_the_most_spin_Å": 8.34, "neighbours": "4 P at 2.56 Å", "spin_on_each_atom": {"HSE06": 0.001, "DD-PBE0": 0.001, "r²SCAN": 0.001, "PBEsol": 0.002, "PBEsol on the mesh": 0.002}, "isotropic_a_MHz": {"HSE06": 1.83, "DD-PBE0": 2.44, "r²SCAN": 2.26, "PBEsol": 3.72, "PBEsol on the mesh": 3.7}, "axial_b_MHz": {"HSE06": 0.1, "DD-PBE0": 0.13, "r²SCAN": 0.13, "PBEsol": 0.21, "PBEsol on the mesh": 0.22}, "principal_values_in_HSE06_MHz": [2.02, 1.73, 1.73], "axis_of_b_in_HSE06": "0.49 -0.50 0.71"}], "agreement_between_methods": {"about": "Each is against HSE06. The overlap is 1 − Σ|s − s′|/Σ(|s| + |s′|) over all atoms, and is 1 where their spins are the same. The counts and the mean are over the shells above that have a principal value of 5 MHz or more in HSE06, and the mean is of the changes' sizes, in the principal value whose axis lies nearest to that of HSE06's largest.", "DD-PBE0": {"overlap_of_the_atoms'_spins": 0.96, "shells_with_the_same_sign_of_a": "5 of 5", "same_strongest_shell": false, "mean_change_in_the_largest_principal_value_percent": 19}, "r²SCAN": {"overlap_of_the_atoms'_spins": 0.96, "shells_with_the_same_sign_of_a": "5 of 5", "same_strongest_shell": false, "mean_change_in_the_largest_principal_value_percent": 34}, "PBEsol": {"overlap_of_the_atoms'_spins": 0.91, "shells_with_the_same_sign_of_a": "5 of 5", "same_strongest_shell": false, "mean_change_in_the_largest_principal_value_percent": 59}}, "host_crystal": {"space_group": "F-43m", "primitive_cell_Å": ["2.9534 -2.9534 0.0000", "-2.9534 0.0000 -2.9533", "2.9534 2.9534 0.0000"], "supercell_matrix": [[-3, -6, -3], [-3, 0, 3], [-3, 0, -3]], "nearest_image_Å": 17.7}, "run_times": ["a rough start in PBEsol or PBEsol+U, an HSE06 relaxation, and the couplings in HSE06 and then in the three other methods, and in PBEsol on a mesh, in VASP (216 atoms): 37,295 s on 32 vCPUs (AMD EPYC)."]}